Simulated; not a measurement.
{"formula": "MoO3", "space_group": "Pnma", "property": "large polarons", "method": {"name": "r²SCAN, by Fröhlich's model and Feynman's solution of it, from the band masses, the Born charges and the vibrations at Γ", "program": "dft", "known_error": "In our tests on six simple semiconductors and halides, the electrons' coupling lay within 20% of the value that follows from measurements in five (listed by Devreese, arXiv:cond-mat/0004497) and was half of it in CuCl (whose measured phonon we took from memory), and holes, edges of d or f bands and compounds of Pb, Bi or Po weren't tested."}, "notes": ["Masses are in electron masses, at the polar phonons' energy from each band edge, and α is the Fröhlich coupling. The model leaves out short-range forces, which can trap a carrier whatever its α.", "Here k is in the reciprocal vectors of the cell that is given.", "The remaining notes are on the crystal's structure and ground state.", "A crystal with this formula and space group has been made, but this one began from another, predicted structure, and needn't have the same arrangement of atoms.", "The gap in r²SCAN is typically 20 to 30% too narrow, by our tests."], "caution": "Some of these results are doubtful; see the notes after them.", "structure": {"cell": {"a": 7.186, "b": 5.565, "c": 5.523}, "sites": [["Mo", "4c", 0.2592, 0.25, 0.167], ["O", "4c", 0.4968, 0.25, 0.3115], ["O", "8d", 0.2151, 0.5078, 0.4743]], "relaxed_in": "r²SCAN", "starting_structure": "a guess, made by putting other elements into another crystal's structure, and relaxing or resizing it with learned potentials"}, "values": {"electron_frohlich_coupling": null, "electron_polaron_binding_meV": null, "electron_polaron_mass_m_e": null, "hole_frohlich_coupling": null, "hole_polaron_binding_meV": null, "hole_polaron_mass_m_e": null, "mean_longitudinal_polar_phonon_meV": null}, "ground_state": {"method": "r²SCAN", "program": "dft", "energy_above_hull_meV_per_atom": 0, "magnetic_order": "none"}, "notes_on_the_results": {"notes": ["A vibration at Γ is too near zero to tell whether the crystal would distort. It lies at 27i cm⁻¹, and its kinetic energy is 93% O.", "ε∞ is 5.25. What follows is for the undistorted crystal, and leaves out any vibration that stays imaginary with the long wave's own field. By the others, 1/ε∞ − 1/ε₀, as a mean over directions, is 0.154. The longitudinal polar modes that screen most lie between 33 and 123 meV. One mean stands for them only roughly. Of all this, only ε∞ counts as a value.", "Electrons, at Γ: the conductivity mass is 0.53, and α uses ⟨√m⟩² = 0.82. Summed over the polar modes, α is 1.89, and with a mean phonon of 76 meV the length √(ħ/2mω) is 7.8 Å. The polaron is bound by 148 meV, and its mass is 0.86. With the band's anisotropy, the coupling is taken to add to the polaron's mass as α = 2.44 would in a round band. By direction and band, the masses run from about 0.28 to 3.7 or more, so one mass stands for them only roughly. None of these numbers for the electrons counts as a value, since the crystal may distort, and since in r²SCAN another valley at the zone-boundary point k = (0, 0.5, 0.5), or a flat stretch of the band, lies within 0.05 eV of their edge, and the model leaves that out.", "Holes, at Γ: the conductivity mass is 2.1, and α uses ⟨√m⟩² = 2.9. Summed over the polar modes, α is 3.57, and with a mean phonon of 78 meV the length √(ħ/2mω) is 4.1 Å. The polaron is bound by 293 meV, and its mass is 4.7. By direction and band, the masses run from about 1.6 to 4.9 or more, so one mass stands for them only roughly. So heavy a carrier, with so short a length, may really be a small polaron, which this model doesn't describe. Another valley at a point near k = (0, 0.48, 0.47), 0.06 eV further from the gap, is left out. None of these numbers for the holes counts as a value, since the crystal may distort."]}, "run_times": {"this_property": ["r²SCAN DFPT Γ-point phonons, permittivity and Born charges with their ground state (16 atoms, 72 k-points, further k-points of its own for the field's response): 39 s on 16 vCPUs (AMD EPYC).", "r²SCAN DFPT Γ-point phonons with their ground state (16 atoms, 280 k-points): 90 s on 16 vCPUs (AMD EPYC).", "r²SCAN single point with band energies, 5 runs (16 atoms, 48 k-points): from 8 s (bands at 14 k-points) to 16 s (bands at 56 k-points) on 4 vCPUs (AMD EPYC), summing to 49 s.", "Together these used 38 vCPU-minutes."]}}